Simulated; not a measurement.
{"material": "MnSi on O-terminated diamond(001)", "family": "contacts to diamond", "design": {"semiconductor": "diamond", "face": "(001)", "contact": "MnSi", "termination": "O"}, "method": "Our DFT code. The contact is strained by up to 7% to fit the semiconductor's face, in up to eight orientations. For each, the learned potential PET-MAD searches where the two crystals end and how their outer atoms lie. Cells are ranked by its interface energy plus its energy for straining 1 nm of the contact. The lowest four, of those within 0.4 J/m² of the lowest, are relaxed in r²SCAN with PAW at 480 eV. Each alternates semiconductor and contact, with no vacuum and two interfaces, which are searched separately. Unless the face is polar, its barrier is the mean of the two. The electrostatic potential in the semiconductor's middle places the bulk's HSE06 band edges against r²SCAN's Fermi level, and the result is the mean over the cells. A cell's k-mesh is shifted to leave out the zone's centre and its other high-symmetry points, so that r²SCAN's narrow gap holds the Fermi level back less. VASP supplied the edges' small steps from the k-mesh to the true extrema, and the valence edge's rise by spin–orbit coupling.", "check_against_measurements": {"summary": "This method failed its comparison with measurements on such contacts. Against published hole barriers of 38 contacts on bare or terminated diamond, it was 0.62 eV off (root mean square), and 0.31 eV too high on average. The difference between two contacts or terminations was 0.66 eV off, which ties with the 0.67 eV of predicting none. Compounds and interface energies are unchecked. That comparison came before terminated faces were made to keep their order, and a rerun of most of those cases was no better. The calculated gap is 5.30 eV, against a measured 5.47 (as quoted by Baumann and Nemanich, Journal of Applied Physics 83, 2072, 1998). So these values are this method's, and aren't known to be a real contact's.", "properties": {}}, "no_result": "1 of its 1 cells gave no result, as their electrons didn't reach self-consistency, their distances or energies were impossible, or their runs were lost.", "run_times": ["structure search with the learned potential PET-MAD (287 atoms): 2,353 s on 16 vCPUs (AMD EPYC)."]}